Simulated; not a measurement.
{"formula": "SrCuMnTe3", "space_group": "Cmcm", "property": "plasma frequency and Fermi velocity", "method": {"name": "r²SCAN+rVV10", "program": "The DFT code and BoltzTraP2 26.3.1", "known_error": "In our tests on 28 metals, its plasma frequencies missed the measured ones by 13% in the median and were mostly too high, most of all in the magnets Fe and FeSn, at 1.7 and 2.6 times the measured."}, "notes": ["BoltzTraP2 interpolated the bands from 134 irreducible k-points. The sums over the Fermi surface are at 300 K, without spin–orbit coupling. The plasma frequency is Drude's, unscreened. All electrons are taken to have one mean free path λ, which isn't calculated. Correlations that make electrons heavier are left out.", "These are the figures of the magnetic order that is given, and can change much with that order.", "The remaining notes are on the crystal's structure and ground state.", "r²SCAN+rVV10 can give a metal moments that are too large, or that the real one lacks, and can choose the wrong order."], "structure": {"cell": {"a": 4.226, "b": 13.844, "c": 10.757}, "sites": [["Sr", "4c", 0, 0.2422, 0.25], ["Cu", "4c", 0, 0.5404, 0.25], ["Mn", "4a", 0, 0, 0], ["Te", "4c", 0, 0.9326, 0.25], ["Te", "8f", 0, 0.3619, 0.5441]], "relaxed_in": "r²SCAN+rVV10", "starting_structure": "a calculated one from the Alexandria database"}, "values": {"plasma_frequency_eV": 2.2, "rms_fermi_velocity_1e5_m_per_s": 3.41, "resistivity_times_mean_free_path_1e-16_ohm_m2": 36.6, "lowest_plasma_frequency_eV": 1.78, "highest_plasma_frequency_eV": 2.39, "resistivity_times_mean_free_path_along_best_axis_1e-16_ohm_m2": 31.1, "resistivity_times_mean_free_path_along_worst_axis_1e-16_ohm_m2": 51.8, "spin_polarisation_of_current_percent": 82}, "ground_state": {"method": "r²SCAN+rVV10", "program": "dft", "energy_above_hull_meV_per_atom": 73, "magnetic_order": "ferromagnetic"}, "notes_on_the_results": {"notes": ["The plasma frequency is 2.39 eV along b, 2.38 along a and 1.78 along c, with a root mean square of 2.20.", "The resistivity times λ is 31.1 × 10⁻¹⁶ Ω m² along a, 32.6 along b and 51.8 along c, with a harmonic mean of 36.6.", "The mean plasma frequency is 2.11 eV for the majority spin and 0.65 eV for the minority spin, which add in squares. In these sums the two spins have 0.37 and 0.05 states per eV and atom, with root-mean-square velocities of 3.45 and 3.04 × 10⁵ m/s. With one relaxation time, the current's spin polarisation is 82%, in favour of the majority spin."]}, "run_times": {"this_property": ["r²SCAN+rVV10 single point with band energies, 3 runs (12 atoms, 320 k-points, spin-polarised): from 39 s (bands at 66 k-points) to 1.9 min (bands at 320 k-points) on 16 vCPUs (Intel Xeon), summing to 3.4 min.", "BoltzTraP2, band interpolation and Boltzmann transport, 2 runs (12 atoms, 12 bands): 3 s (66 irreducible k-points) and 3 s (134 irreducible k-points) on 4 vCPUs (Intel Xeon).", "Together these used 55 vCPU-minutes."]}}